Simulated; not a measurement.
{"formula": "Li2AgIn8", "space_group": "P4/mmm", "property": "optical response and colour of a metal", "method": {"name": "r²SCAN", "program": "dft", "known_error": "In our tests on 21 metals, its reflectance near 633 nm missed the measured one by 4 percentage points in the median, but by 19 to 28 in copper, TiN and AuAl₂, and in an earlier test by 38 in VN."}, "notes": ["The spectrum is that of independent particles, without local fields or spin–orbit coupling. The free electrons' damping isn't calculated, but taken as 0.1 eV. The transitions between bands are smeared by 0.1 eV, and their lifetimes, which would smooth peaks and dips, are left out.", "A reflectance is a flat surface's at normal incidence, and the colour is that of its mirror reflection in daylight. They and ε are means over polarisations. The film is free-standing and has that mean ε, and the sunlight is AM1.5G. The sphere is far smaller than the wavelength, and a value for a range is a mean over photon energy.", "The lowest plasmon is taken as the first energy at which ε₁ rises through zero with an ε₂ under 2, or under 5 if that zero is sharp. The strongest peak of energy loss can lie far higher. Over 8 eV ε₁ often grazes zero, so the plasmon can be many eV wide, and another zero could have counted. Its energy hasn't been tested against measurement."], "structure": {"cell": {"a": 4.645, "c": 11.969}, "sites": [["Li", "2g", 0, 0, 0.3227], ["Ag", "1a", 0, 0, 0], ["In", "2e", 0, 0.5, 0.5], ["In", "2h", 0.5, 0.5, 0.3136], ["In", "4i", 0, 0.5, 0.1395]], "relaxed_in": "r²SCAN", "starting_structure": "a calculated one from the Alexandria database"}, "values": {"unscreened_plasma_energy_of_free_electrons_eV": 6.95, "least_unscreened_plasma_energy_over_polarisations_eV": 6.7, "polarisation_of_plasmon_and_onset": "none, as they are those of the mean ε", "lowest_plasmon_eV": 11.06, "interband_onset_eV": null, "reflectance_percent": {"450 nm": 82, "550 nm": 84, "633 nm": 84, "650 nm": 84}, "permittivity_at_633_nm": {"ε1": -31, "ε2": 18}, "interband_ε2": {"0.5 eV": 129, "0.75 eV": 71, "1 eV": 57, "1.25 eV": 48, "1.5 eV": 36, "2 eV": 17, "3 eV": 6.7, "5 eV": 2.1}, "plasmonic_quality_−ε1/ε2_at_633_nm": 1.7, "colour_CIELAB": {"L*": 93, "a*": 0, "b*": 1, "C*": 1}, "sunlight_absorbed_by_an_opaque_piece_percent": 16, "daylight_through_a_10_nm_film_percent": 18, "width_of_hyperbolic_range_eV": 0.0, "absorption_of_a_small_sphere_in_water_um2_per_um3": {"400 to 700 nm": 7.5, "700 to 1350 nm": 1.7}, "mean_interband_ε2_from_800_to_2500_nm": 62}, "ground_state": {"method": "r²SCAN", "program": "dft", "energy_above_hull_meV_per_atom": 20, "magnetic_order": "none"}, "notes_on_the_results": {"notes": ["The free electrons' plasma energy is 6.95 eV (7.1 across c and 6.7 along c). With the transitions between bands, the lowest plasmon lies at 11.06 eV, where the mean ε₁ rises through zero and ε₂, with the free electrons' part, is 0.29.", "The mean ε₂ of the transitions between bands is already over 1 at 0.3 eV, the lowest energy that is looked at, so no onset is given. A clear window, in which it stays under 1 just above the plasmon, is looked for only where the plasmon lies under 5 eV.", "At 633 nm, depending on the polarisation, it reflects 83% across c and 86% along c, a contrast of 3 points.", "The absorption of a small sphere of it in water has no strong, clear peak between 0.5 and 5 eV, but rises to 162 μm² per μm³ by 5 eV. The sphere's plasmon needs ε₁ near −3.5 and a small ε₂."]}, "run_times": {"this_property": ["r²SCAN single point with independent-particle optics (11 atoms, 256 k-points, 128-point k-mesh for the optics, 141 bands, k·p interpolation between the k-points): 1.8 min on 4 vCPUs (Intel Xeon)."]}}